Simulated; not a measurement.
{"formula": "Cs2Ag2TiTe4", "space_group": "C222", "property": "spin–orbit splittings at the band edges", "method": {"name": "r²SCAN with spin–orbit coupling", "program": "dft", "known_error": "In our tests on 11 semiconductors with no atom heavier than tellurium, r²SCAN's split-off energies were typically 5% under the measured ones (in Carrier and Wei, arXiv:cond-mat/0403409), while its gaps are usually too narrow, and its spin splittings have had only one test against measurement (Sakano et al., arXiv:1205.3005)."}, "notes": ["The bands, and so the gap, were made self-consistent with spin–orbit coupling, with no atom moved.", "Coordinates of k are in the reciprocal axes of the conventional cell.", "The remaining notes are on the crystal's structure and ground state.", "r²SCAN+rVV10 puts Cu's and Ag's filled d levels too high, so such a compound's gap is typically 0.6 to 1.1 eV too narrow, and can close."], "values": {"r²SCAN_gap_without_the_coupling_eV": 1.18, "r²SCAN_gap_with_the_coupling_eV": 1.17, "valence_top_at": "near k = (0.04, 0, 0.5)", "conduction_bottom_at": "zone-boundary point k = (0, 1, 0)", "valence_spin_splitting_meV": 15, "valence_spin_splitting_coefficient_α_eV_Å": 0.19, "conduction_spin_splitting_meV": 0, "conduction_spin_splitting_coefficient_α_eV_Å": 0.1}, "structure": {"cell": {"a": 6.501, "b": 15.017, "c": 6.483}, "sites": [["Cs", "4k", 0.25, 0.25, 0.2655], ["Ag", "2a", 0, 0, 0], ["Ag", "2c", 0.5, 0, 0.5], ["Ti", "2b", 0, 0.5, 0], ["Te", "8l", 0.2324, 0.3955, 0.7692]], "relaxed_in": "r²SCAN+rVV10", "starting_structure": "a calculated one, made by putting other elements into a structure from the Materials Project or the Crystallography Open Database and relaxing it with the learned potential PET-OMat"}, "ground_state": {"method": "r²SCAN+rVV10", "program": "dft", "energy_above_hull_meV_per_atom": 0, "magnetic_order": "none"}, "notes_on_the_results": {"notes": ["Without the coupling, neither edge is a threefold level that lies clear of the other bands, so no split-off energy is given.", "Spins at the valence edge: the band's two branches lie 15 meV apart. The edge lies 0.040 Å⁻¹ from the zone-boundary point k = (0, 0, 0.5), where time reversal makes them meet, and 3.3 meV higher than the band there. Near that point they part by 2αk, with a linear coefficient α of 0.19 eV Å across [0 0 1] and 0.13 along it. The spins point towards the point or away from it, in a radial pattern. Their component along any one axis makes up at most 44% of their squared length, with each direction of k weighted by its splitting squared. Rashba's pattern makes up 0% of the spins' squared length, with the same weights.", "Spins at the conduction edge: the band's two branches lie within 1 meV of each other. Near the zone-boundary point k = (0, 1, 0) they part by 2αk, with a linear coefficient α of 0.10 eV Å along [1 0 0], under 0.05 along [0 0 1], and next to nothing at right angles to both. The spins turn the opposite way to k as k goes round the point, in Dresselhaus's pattern. Their component along any one axis makes up at most 82% of their squared length, with each direction of k weighted by its splitting squared. Rashba's pattern makes up 0% of the spins' squared length, with the same weights."]}, "run_times": {"this_property": ["r²SCAN single point, 2 runs (9 atoms): 28 s (36 k-points) and 63 s (128 k-points) on 4 vCPUs (Intel Xeon).", "r²SCAN single point with band energies, 3 runs (9 atoms, 36 k-points): from 25 s (bands at 13 k-points) to 56 s (bands at 26 k-points) on 4 vCPUs (Intel Xeon), summing to 2.0 min.", "r²SCAN+SOC single point with band energies (9 atoms, 36 k-points, with a search for the band edges over many further k-points): 58 s on 16 vCPUs (AMD EPYC).", "Together these used 30 vCPU-minutes."]}}